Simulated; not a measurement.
{"series": "Mn in place of Ge at the dislocations of Ge", "what_changes": "the dislocation", "about": "These values are gathered from the members' own records, and the series may have further members that aren't given here. A pair of members is compared in the methods that have both. The methods disagree on it if two put it in opposite orders, each by more than any stated margin, and it's otherwise too close to tell if one is within that margin. Signs are counted likewise. A percentage is null where the mean size is within the margin. Agreement between methods doesn't show that they're right.", "quantities": [{"quantity": "the binding energy at the best place found, with the Fermi level at mid-gap unless a note says otherwise, in eV (positive for attraction)", "methods_and_checks": ["Plane-wave PAW DFT, on periodic arrays of dislocations 1 to 4 nm apart. r²SCAN relaxed the structures, and the other methods are single points. This kind of calculation missed its small check against measurements. In Si, r²SCAN binds neutral O 44% and neutral B 90% more strongly than measured, and neutral Au 53% more weakly, though measurements average over sites. A weaker check of sites, mostly against images of nitride alloys, passed with 9 of 10: in eight cases in GaN, AlN and diamond (four from one experiment) r²SCAN puts the solute on the observed side of the core, as its size alone would, and in GaN it picks the dislocation that gathers more Al, but not the one that gathers more Mg. Binding energies in other hosts, and the charge levels, are unchecked."], "members": [{"member": "30° Shockley partial", "note": "Its charge is −1 at the core and −2 in the perfect crystal. Its record lists doubts.", "r²SCAN": 1.03, "HSE06": 0.96, "dielectric-dependent r²SCAN hybrid": 1.01}, {"member": "90° Shockley partial (double period)", "note": "Its charge is −1 at the core and −2 in the perfect crystal. Its record lists doubts.", "r²SCAN": 1.1, "HSE06": 1.03, "dielectric-dependent r²SCAN hybrid": 1.07}, {"member": "90° Shockley partial (single period)", "note": "Its charge is −1 at the core and −2 in the perfect crystal. Its record lists doubts.", "r²SCAN": 1.2, "HSE06": 1.17, "dielectric-dependent r²SCAN hybrid": 1.17}, {"member": "Lomer edge dislocation", "note": "Its charge is −2 at the core and 0 in the perfect crystal. Its Fermi level is 12% of the way up the gap. In r²SCAN the clean cell would itself take up charge at that Fermi level, so the neutral line isn't the true reference there. Its record lists other doubts.", "r²SCAN": 1.08, "HSE06": 1.3, "dielectric-dependent r²SCAN hybrid": 1.11}, {"member": "perfect screw dislocation (glide set)", "note": "Its charge is −1 at the core and −2 in the perfect crystal. Its Fermi level is 48% of the way up the gap. In r²SCAN the clean cell would itself take up charge at that Fermi level, so the neutral line isn't the true reference there. Its record lists other doubts.", "r²SCAN": 1.14, "HSE06": 1.1, "dielectric-dependent r²SCAN hybrid": 1.12}], "agreement": {"margin": 0.03, "all methods": {"on_each_member's_sign": {"agree": 5, "disagree": 0}, "on_each_pair's_order": {"agree": 7, "disagree": 2, "too_close_to_tell": 1}}, "HSE06 against r²SCAN": {"on_each_member's_sign": {"agree": 5, "disagree": 0}, "on_each_pair's_order": {"agree": 7, "disagree": 2, "too_close_to_tell": 1}, "mean_difference": 0.002, "mean_absolute_difference_as_percent_of_the_mean_size": 7.7, "mean_absolute_difference_in_changes_between_members_as_percent_of_their_mean_size": 155.0}, "dielectric-dependent r²SCAN hybrid against r²SCAN": {"on_each_member's_sign": {"agree": 5, "disagree": 0}, "on_each_pair's_order": {"agree": 8, "disagree": 0, "too_close_to_tell": 2}, "mean_difference": -0.014, "mean_absolute_difference_as_percent_of_the_mean_size": 2.3, "mean_absolute_difference_in_changes_between_members_as_percent_of_their_mean_size": 32.5}}}]}